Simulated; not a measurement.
{"formula": "Li4ZnFeO6", "space_group": "C2", "property": "refractive index and optical absorption", "method": {"name": "r²SCAN+U by independent particles, moved to HSE06's gap, without excitons, local fields, phonons or spin–orbit coupling", "program": "dft", "known_error": "We have no test on magnets, and in our tests on 54 other crystals with direct gaps over 1.2 eV, it missed the refractive index measured below the gap by 3% on average."}, "notes": ["HSE06 can hold up moments and open a false gap in a compound that is really a metal, as many with one d electron or a mixed valence are.", "The onsets share the error of HSE06's gap. In our tests on 44 magnetic insulators of 3d metals, HSE06 missed the measured gap, mostly an edge of absorption, by 0.7 eV on average, and was usually too wide.", "The remaining notes are on the crystal's structure and ground state.", "In our tests on oxides, the gap in r²SCAN with a U missed measured ones by 0.5 eV on average, and was about as often too wide as too narrow.", "r²SCAN+U can choose the wrong magnetic order, or give one to a crystal that really has none."], "caution": "Some of these results are doubtful; see the notes after them.", "values": {"refractive_index_at_long_wavelengths": 3.1, "electronic_permittivity": 9.6, "refractive_index_at_589_nm": 2.3, "refractive_index_at_589_nm_by_polarisation": {"at 15° from b": 2.03, "at 40° from a": 2.59, "at 24° from c": 2.53}, "birefringence_at_long_wavelengths": 0.885, "birefringence_at_589_nm": 0.565, "abbe_number": null, "onset_of_direct_absorption_at_1_per_μm_eV": 1.16, "onset_above_band_gap_eV": 0.04, "onset_of_direct_absorption_at_10_per_μm_eV": 1.22, "direct_absorption_at_589_nm_per_μm": 24, "efficiency_of_an_ideal_solar_cell_0.5_μm_thick_by_direct_absorption_percent": 31.8}, "structure": {"cell": {"a": 5.082, "b": 8.555, "c": 5.056, "beta": 111.51}, "sites": [["Li", "2a", 0, 0, 0], ["Li", "2a", 0, 0.331, 0], ["Li", "2a", 0, 0.6601, 0], ["Li", "2b", 0, 0.163, 0.5], ["Zn", "2b", 0, 0.8284, 0.5], ["Fe", "2b", 0, 0.4915, 0.5], ["O", "4c", 0.2175, 0.6533, 0.7341], ["O", "4c", 0.232, 0.491, 0.2832], ["O", "4c", 0.2311, 0.3468, 0.7369]], "relaxed_in": "r²SCAN+U (U = 2.5 eV on Fe)", "starting_structure": "a calculated one from the Open Quantum Materials Database"}, "ground_state": {"method": "r²SCAN+U", "program": "dft", "energy_above_hull_meV_per_atom": 50, "magnetic_order": "antiferromagnetic"}, "notes_on_the_results": {"notes": ["Every transition is moved up by 0.80 eV, which makes the least direct gap 1.15 eV, as in HSE06. The band gap in HSE06 is 1.12 eV, and without phonons nothing is absorbed between the two.", "The transition across r²SCAN+U's least direct gap is forbidden or nearly so: its Kane energy 2|p|²/m is under 0.01 eV. No transition at that point up to 3.0 eV higher has a mean Kane energy of 1 eV. But absorption is strong just above that gap, so the transition across the least direct gap doesn't describe the edge.", "The polarisations' onsets lie close together: their spread, from where one reaches 1 per μm to where all do, is 0.02 eV.", "Up to 8 eV, the mean ε₂, smoothed by 0.1 eV, has peaks of 12 at 1.7 eV and 8.4 at 3.3 eV.", "Light of 589 nm lies above the direct gap, so the index there is the real part of a complex one, which we haven't tested and which can change fast with the wavelength. The mean index rises by 0.1423 from 656 to 486 nm, for an Abbe number of 9.2, which doesn't count, since the crystal absorbs at or near those wavelengths.", "Sunlight (AM1.5G) offers 43.9 mA/cm² above the band gap of 1.12 eV, of which a film 500 nm thick on a mirror, with no reflection at its front, absorbs 42.1. With only the radiative loss of a perfect absorber with that gap, a film's efficiency would be 31.8%. That is as uncertain as the absorption near the edge.", "The shift exceeds the gap that it corrects, so the strength of the absorption near the edge is uncertain. Where that absorption is strong, the index is uncertain too, even at long wavelengths. In a magnet one shift for all transitions is crude, and those within an ion's own shell, which colour many such crystals, are missing. Its magnetic order, with its orbitals, has less symmetry than the given structure, and so adds to any difference between polarisations. Domains, or warmth, would average that part out.", "The remaining notes are on the crystal's structure and ground state.", "In its magnetic order, a distortion strains the crystal by up to 0.6% and shifts atoms by up to 0.03 Å, which is averaged out in the structure that is given."]}, "run_times": {"this_property": ["HSE06 single point with band energies (24 atoms, 32 k-points, bands at 4 k-points, spin-polarised): 79 s on 16 vCPUs (Intel Xeon).", "r²SCAN+U single point with independent-particle optics (24 atoms, 216 k-points, 108-point k-mesh for the optics, 140 bands, k·p interpolation between the k-points, spin-polarised): 2.8 min on 16 vCPUs (Intel Xeon).", "r²SCAN+U single point with independent-particle optics (24 atoms, 216 k-points, 1 k-point for the optics, 37 empty bands, spin-polarised): 2.1 min on 16 vCPUs (Intel Xeon).", "Together these used 1.7 vCPU-hours."]}}